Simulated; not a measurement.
{"material": "LaPt₂ on GaN(000-1)", "family": "contacts to nitride semiconductors", "design": {"semiconductor": "GaN", "face": "(000-1)", "contact": "LaPt2"}, "name": "LaPt₂ on GaN(000-1)", "semiconductor": "GaN", "semiconductor_face": "(000-1)", "contact": "LaPt2", "contact_structure": "relaxed from COD 1523578", "contact_space_group": "Fd-3m", "spin": "none, so any magnetic order is left out", "terminating_element": null, "segregated_element": null, "method": "Periodic cells of alternating semiconductor and contact, each with two interfaces and its own orientation of the contact, which takes the strain. The learned potential PET-MAD chose each cell's endings and arrangement. Our DFT code then relaxed all but the semiconductor's middle in r²SCAN (PAW, 480 eV). A barrier joins r²SCAN's Fermi level to the bulk's HSE06 band edges through the electrostatic potential in that middle, with spin–orbit coupling in the valence edge. It is the named face's, and the interface energy is the mean of that face's and the opposite one's. The interface energy is against the bulk semiconductor and the strained contact, whose strain energy is the learned potential's, at the chemical potentials given, which are in the middle of any range that is left free, and against the pure element for any added atoms. That with no reservoir has each cell at the potentials that favour it least, of those that the two crystals allow. A relaxation has settled once its forces are under 0.12 eV/Å and the next step promises under 0.03 eV, or once they are under 0.35 eV/Å and two steps have gained under 0.03 eV.", "check_against_measurements": {"summary": "This method failed its comparison with measurements on such contacts. Against published electron barriers of 13 contacts on GaN and AlN, it was 1.16 eV off (root mean square), though studies of n-type and p-type layers differ by more than that among themselves. Within one study, the difference between two contacts was 1.00 eV off, which is worse than the 0.42 eV of predicting none. AlGaN₂, BN, most compounds and interface energies are unchecked. That comparison came before the search was made to favour stoichiometric faces, and a rerun of most of its cases was still worse than predicting none. The calculated gaps of GaN and AlN are 3.15 and 5.61 eV, against a measured 3.43 (Liu et al., MRS Proceedings) and 6.02 (Physical Review B 82, 075208, 2010). So these values are this method's, and aren't known to be a real contact's.", "properties": {}}, "notes": ["with one cell, the barrier is that of the arrangement found, and another search could give a different one", "on this polar face the barrier is rough, as the potential's slope in the semiconductor's middle is followed in a straight line to the face", "every interface is clean and at 0 K; the search lets the outer 3 to 4 Å of each crystal mix, which for a reactive metal can take up most or all of the contact, as that may be only 11 Å thick", "the search is short and can miss the lowest arrangement, and the barriers have no image lowering or band bending", "the k-mesh is shifted to leave out the zone's centre, so states at a band's very edge aren't sampled; a negative barrier means that the Fermi level lies in the band, and its size is rough", "VASP supplied the band edges' small steps from the k-mesh to the true extrema, and the spin–orbit shift", "in choosing the cells, any more or less N than a stoichiometric face has was priced at whichever end of the semiconductor's range of chemical potentials favours it least", "the search could add or remove outer atoms, so the element that meets the contact needn't be the one that usually ends this face"], "electron_barrier_eV": 2.14, "hole_barrier_eV": 1.01, "hse06_band_gap_eV": 3.15, "interface_energy_J_per_m2": 1.13, "interface_energy_with_no_reservoir_J_per_m2": 1.39, "values_are": "means over the cells", "cells_without_a_result": 0, "barrier_standard_error_eV": 0.27, "barrier_standard_error_is": "from the 0.27 eV by which such a contact's cells usually scatter", "chemical_potentials_against_the_elements_eV": {"Ga": -0.65, "N": -0.65, "La": -1.74, "Pt": -0.87}, "cells": [{"contact_face": "(111)", "contact_strains_percent": [-0.1, -0.1], "area_angstrom2": 26.4, "formula": "Ga26La6N26Pt11", "electron_barrier_eV": 2.14, "hole_barrier_eV": 1.01, "interface_energy_J_per_m2": 1.13, "rough_electron_barrier_at_the_opposite_face_eV": 0.98, "k_mesh": [6, 6, 1], "largest_force_eV_per_angstrom": 0.112, "relaxation_settled": true, "thickest_mixed_layer_angstrom": 0.0, "contact_atoms": 17, "contact_atoms_over_3.6_angstrom_from_the_semiconductors": 12, "structure_from_the_learned_potential": {"lattice_angstrom": [[4.783, 2.761, 0.0], [-4.783, 2.761, 0.0], [-1.676, -1.091, 36.678]], "species": ["Pt", "Pt", "Pt", "Ga", "Ga", "La", "N", "N", "N", "Ga", "Ga", "Ga", "N", "N", "Ga", "Ga", "Ga", "N", "N", "N", "Ga", "Ga", "Ga", "N", "N", "N", "Ga", "Ga", "Ga", "N", "N", "N", "Ga", "Ga", "Ga", "N", "N", "N", "Ga", "Ga", "Ga", "N", "N", "N", "Ga", "Ga", "Ga", "N", "N", "N", "Ga", "Ga", "Ga", "N", "N", "N", "La", "Pt", "Pt", "Pt", "La", "Pt", "La", "Pt", "Pt", "Pt", "La", "Pt", "La"], "cartesian_positions_angstrom": [[-2.334, 4.145, -13.119], [0.029, 2.77, -13.131], [2.428, 4.133, -12.809], [-1.585, 2.783, -10.821], [1.74, 2.91, -10.621], [0.021, 0.084, -11.043], [-2.943, 3.843, -9.98], [0.016, 3.466, -10.0], [-0.005, 0.003, -7.546], [-0.009, 3.638, -8.07], [-3.145, 3.702, -8.06], [-1.62, 0.925, -8.189], [1.607, 2.773, -7.429], [-1.595, 2.729, -7.435], [-1.594, 2.751, -5.489], [-0.006, 0.003, -5.533], [1.601, 2.767, -5.487], [-3.195, 3.677, -4.884], [3.196, 3.676, -4.867], [-0.002, 3.688, -4.882], [-3.188, 3.682, -2.917], [3.188, 3.682, -2.917], [0.0, 3.682, -2.917], [-1.594, 2.761, -2.277], [0.0, 0.0, -2.277], [1.594, 2.761, -2.277], [-1.594, 2.761, -0.32], [0.0, 0.0, -0.32], [1.594, 2.761, -0.32], [-3.188, 3.682, 0.32], [3.188, 3.682, 0.32], [0.0, 3.682, 0.32], [-3.188, 3.682, 2.277], [3.188, 3.682, 2.277], [0.0, 3.682, 2.277], [-1.594, 2.761, 2.917], [0.0, 0.0, 2.917], [1.594, 2.761, 2.917], [-1.594, 2.765, 4.872], [0.0, 0.002, 4.872], [1.596, 2.764, 4.872], [-3.19, 3.685, 5.504], [3.19, 3.685, 5.504], [0.0, 3.682, 5.504], [-1.589, 0.928, 7.464], [1.587, 0.928, 7.464], [-0.0, 3.678, 7.464], [1.603, 2.77, 8.086], [-1.605, 2.771, 8.085], [-0.002, 5.514, 8.086], [1.656, 2.804, 10.044], [-1.658, 2.803, 10.043], [-0.0, 5.455, 10.044], [1.542, 0.957, 10.719], [-0.003, 3.627, 10.72], [-1.543, 0.954, 10.719], [0.0, 1.847, 12.398], [2.441, 3.272, 14.725], [0.089, 4.626, 14.722], [-2.345, 3.227, 14.721], [0.059, 1.871, 16.088], [3.251, 1.865, 16.929], [-3.128, 1.866, 17.425], [-0.741, 3.22, 19.136], [-0.736, 0.464, 19.18], [1.65, 1.841, 19.144], [-3.153, 1.809, 20.813], [0.087, 1.905, 21.397], [3.209, 1.775, 22.054]]}, "structure_relaxed_in_r2scan": {"lattice_angstrom": [[4.783, 2.761, 0.0], [-4.783, 2.761, 0.0], [-1.694, -1.09, 36.695]], "species": ["Pt", "Pt", "Pt", "Ga", "Ga", "La", "N", "N", "N", "Ga", "Ga", "Ga", "N", "N", "Ga", "Ga", "Ga", "N", "N", "N", "Ga", "Ga", "Ga", "N", "N", "N", "Ga", "Ga", "Ga", "N", "N", "N", "Ga", "Ga", "Ga", "N", "N", "N", "Ga", "Ga", "Ga", "N", "N", "N", "Ga", "Ga", "Ga", "N", "N", "N", "Ga", "Ga", "Ga", "N", "N", "N", "La", "Pt", "Pt", "Pt", "La", "Pt", "La", "Pt", "Pt", "Pt", "La", "Pt", "La"], "cartesian_positions_angstrom": [[-2.29, 4.144, -13.195], [0.074, 2.766, -13.21], [2.468, 4.111, -12.761], [-1.564, 2.887, -10.932], [1.802, 2.981, -10.535], [0.077, 0.122, -11.053], [-2.922, 3.874, -9.986], [0.014, 3.466, -10.014], [-0.016, -0.008, -7.54], [-0.034, 3.628, -8.08], [-3.157, 3.697, -8.066], [-1.65, 0.914, -8.181], [1.573, 2.758, -7.417], [-1.613, 2.726, -7.436], [-1.602, 2.744, -5.493], [-0.012, -0.003, -5.537], [1.589, 2.76, -5.485], [-3.202, 3.67, -4.879], [3.19, 3.67, -4.869], [-0.011, 3.686, -4.878], [-3.188, 3.682, -2.917], [3.188, 3.682, -2.917], [0.0, 3.682, -2.917], [-1.594, 2.761, -2.277], [0.0, 0.0, -2.277], [1.594, 2.761, -2.277], [-1.594, 2.761, -0.32], [0.0, 0.0, -0.32], [1.594, 2.761, -0.32], [-3.188, 3.682, 0.32], [3.188, 3.682, 0.32], [0.0, 3.682, 0.32], [-3.188, 3.682, 2.277], [3.188, 3.682, 2.277], [0.0, 3.682, 2.277], [-1.594, 2.761, 2.917], [0.0, 0.0, 2.917], [1.594, 2.761, 2.917], [-1.595, 2.764, 4.877], [-0.0, 0.0, 4.877], [1.595, 2.763, 4.877], [-3.191, 3.684, 5.504], [3.191, 3.685, 5.504], [0.0, 3.681, 5.504], [-1.589, 0.926, 7.465], [1.589, 0.927, 7.465], [-0.0, 3.678, 7.465], [1.603, 2.77, 8.088], [-1.604, 2.769, 8.089], [0.0, 5.514, 8.088], [1.66, 2.803, 10.048], [-1.66, 2.803, 10.048], [0.001, 5.45, 10.048], [1.543, 0.955, 10.726], [-0.0, 3.626, 10.727], [-1.542, 0.953, 10.727], [-0.0, 1.842, 12.386], [2.43, 3.266, 14.722], [0.065, 4.61, 14.71], [-2.374, 3.224, 14.72], [0.054, 1.855, 16.104], [3.245, 1.858, 16.902], [-3.14, 1.845, 17.439], [-0.747, 3.212, 19.116], [-0.743, 0.446, 19.197], [1.644, 1.835, 19.121], [-3.122, 1.834, 20.796], [0.136, 1.972, 21.407], [3.237, 1.793, 22.023]]}}], "notes_on_the_results": {"notes": ["the search could add or remove atoms at the chemical potentials given, as if from a reservoir, and the interface energy includes what that gained; had the two crystals been their only source, with pure elements left over, the same cells would give 1.39 J/m², or less if those elements reacted in turn"]}, "run_times": ["structure search with the learned potential PET-MAD (69 atoms): 452 s on 16 vCPUs (AMD EPYC).", "r²SCAN relaxation in our DFT code (69 atoms): 102 s on 16 vCPUs (Intel Xeon).", "r²SCAN single point in our DFT code (69 atoms): 231 s on 16 vCPUs (Intel Xeon)."]}